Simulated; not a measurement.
{"formula": "Lu2(CN2)3", "space_group": "R-3c", "property": "Seebeck coefficient against doping and temperature", "of": {"carriers": "electrons"}, "method": {"name": "Boltzmann equation at a constant relaxation time, on r²SCAN's bands with spin–orbit coupling", "program": "The DFT code and BoltzTraP2 26.3.1", "known_error": "In our only tests with gaps over 1 eV in r²SCAN, on three oxides and TiCoSb, whose gaps reach 2.2 eV, it fell short of all 14 measured coefficients, typically by a third. Our checks add no k-points between the lines that a note describes, so a value can occasionally be off by several times what they show, above all where many bands cross near an edge, as in a supercell."}, "notes": ["Each mass is that of one parabolic band with as many electrons and the same conductivity or Seebeck coefficient.", "The values without an axis are for grains of all orientations side by side.", "While one sign of carrier conducts, the coefficient depends on how the relaxation time changes with energy, and not on its length. The second set of values has scattering in proportion to the density of states, which in doped crystals missed measurements by more, nearly always falling short, and sometimes had the wrong sign.", "Doping only moves the Fermi level in the static crystal's bands, which is crude at 10²¹ per cm³. Phonon drag and polarons are left out, and whether the crystal can be so doped or so heated isn't calculated.", "The remaining notes are on the crystal's structure and ground state.", "The gap in r²SCAN is typically 20 to 30% too narrow, by our tests."], "caution": "Some of these results are doubtful; see the notes after them.", "values": {"net_doping_per_cm3": [1e+18, 1e+19, 1e+20, 1e+21], "seebeck_coefficient_microvolt_per_K": {"300 K": [-709, -511, -314, -131], "600 K": [-778, -580, -382, -186], "900 K": [-818, -620, -422, -225]}, "seebeck_coefficient_with_scattering_by_density_of_states_microvolt_per_K": {"300 K": [-654, -456, -260, -88], "600 K": [-751, -553, -356, -170], "900 K": [-823, -625, -428, -240]}, "seebeck_coefficient_by_axis_microvolt_per_K": {"a": {"300 K": [-707, -509, -312, -122], "600 K": [-765, -567, -369, -170], "900 K": [-797, -598, -400, -201]}, "c": {"300 K": [-710, -512, -316, -137], "600 K": [-786, -588, -390, -195], "900 K": [-830, -632, -434, -238]}}, "conductivity_over_relaxation_time_1e18_per_ohm_m_s": {"300 K": [0.013, 0.13, 1.2, 10], "600 K": [0.0081, 0.081, 0.8, 7.1], "900 K": [0.0062, 0.061, 0.61, 5.6]}, "conductivity_over_relaxation_time_by_axis_1e18_per_ohm_m_s": {"a": {"300 K": [0.0079, 0.079, 0.77, 6.3], "600 K": [0.0047, 0.047, 0.47, 4.1], "900 K": [0.0033, 0.033, 0.33, 3.0]}, "c": {"300 K": [0.022, 0.22, 2.2, 18], "600 K": [0.015, 0.15, 1.5, 13], "900 K": [0.012, 0.12, 1.2, 11]}}, "fermi_level_above_the_conduction_band_bottom_eV": {"300 K": [-0.16, -0.1, -0.04, 0.04], "600 K": [-0.37, -0.25, -0.13, 0.0], "900 K": [-0.6, -0.42, -0.25, -0.06]}, "conductivity_mass_in_electron_masses": {"300 K": [2.2, 2.2, 2.3, 2.8], "600 K": [3.5, 3.5, 3.5, 4.0], "900 K": [4.6, 4.6, 4.6, 5.0]}, "seebeck_mass_in_electron_masses": {"300 K": [5.3, 5.3, 5.3, 5.0], "600 K": [4.5, 4.5, 4.5, 4.2], "900 K": [4.1, 4.1, 4.1, 4.0]}, "highest_power_factor_over_relaxation_time_1e10_W_per_m_K2_s": {"300 K": 19, "600 K": 24, "900 K": 29}, "doping_at_that_power_factor_per_cm3": {"300 K": 5e+20, "600 K": 1e+21, "900 K": 1e+21}, "seebeck_coefficient_at_that_power_factor_microvolt_per_K": {"300 K": -177, "600 K": -189, "900 K": -225}, "gap_of_these_bands_eV": 4.47}, "structure": {"cell": {"a": 6.269, "c": 29.46}, "sites": [["Lu", "12c", 0, 0, 0.1641], ["C", "18e", 0.2965, 0, 0.25], ["N", "36f", 0.0042, 0.4099, 0.9559]], "relaxed_in": "r²SCAN", "starting_structure": "a measured one from the Crystallography Open Database"}, "ground_state": {"method": "r²SCAN", "program": "dft", "energy_above_hull_meV_per_atom": 0, "magnetic_order": "none"}, "notes_on_the_results": {"notes": ["The bands have a gap of 4.47 eV, against a gap of 4.51 eV without spin–orbit coupling.", "Within 0.3 eV of their bottom, the conduction bands have minima at a point near k = (0.25, 0, 0.54) (6 valleys) and at a point near k = (0, 0.18, 0.74) (6 valleys, 0.12 eV higher). Here k is in the reciprocal axes of the conventional cell. Valleys with a barrier of under 15 meV between them count as one. Where two bands cross, the interpolation can make the crossing look like a valley.", "The sums count the calculated bands' states within 1.2 eV of the band edges, with BoltzTraP2's limit on the Fermi function's argument (fd._FD_XMAX) set to 60. For the second set, our script finds the mean squared velocity at each energy in bins of 0.005 meV, on up to eight randomly shifted k-meshes.", "BoltzTraP2 interpolated the bands from 546 k-points that symmetry leaves distinct, and misses further points near the edges by about 1 meV. The crystal's lattice planes lie up to 9.8 Å apart, so each k-point near a band edge was put on a line of 12 across the zone, at right angles to those planes. As a check, the sums were repeated with lines of half as many, and with a Fourier series that is smoother from one line to the next, each time with other random shifts. That changes the given tables of Seebeck coefficients and conductivities by 4% or less, with a coefficient's size taken as at least 86 μV/K and at most 500.", "The highest power factor is sought among the dopings of 10¹⁷ to 10²¹ per cm³ that give the coefficient the carriers' own sign, and leave the Fermi level within 0.5 eV of the gap. At 900 K it is still rising at one of those limits."]}, "run_times": {"this_property": ["r²SCAN+SOC single point with band energies, 3 runs (22 atoms, 32 k-points): from 18 s (bands at 16 k-points) to 98 s (bands at 151 k-points) on 16 vCPUs (Intel Xeon), summing to 3.5 min.", "r²SCAN+SOC single point with band energies, 2 runs (22 atoms, 32 k-points): 68 s (bands at 151 k-points) and 80 s (bands at 152 k-points) on 16 vCPUs (Intel Xeon).", "BoltzTraP2, band interpolation and Boltzmann transport, 3 runs (22 atoms, 18 bands): from 14 s (516 irreducible k-points) to 20 s (546 irreducible k-points) on 4 vCPUs (AMD EPYC), summing to 52 s.", "BoltzTraP2, band interpolation and search for valleys (22 atoms, 18 bands, 249 irreducible k-points): 2 s on 4 vCPUs (AMD EPYC).", "Together these used 99 vCPU-minutes."]}}